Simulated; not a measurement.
{"material": "amorphous Si₅₇Ge₂₀Y₁₃B₁₀ oxide", "family": "silicate glasses and oxynitrides", "design": {"base": "Si", "second": "Ge", "second_percent": 20, "third": "B", "third_percent": 10, "fourth": "Y", "fourth_percent": 13, "nitrogen": 0}, "nominal_atomic_percent": {"B": 3.47, "Ge": 6.93, "O": 65.34, "Si": 19.76, "Y": 4.51}, "method": "The learned potential PET-MAD-S 1.6 cooled 6 melts of about 101 atoms (starting temperature 4100 to 4500 K) at 110 to 120 K/ps, with its pressure corrected to DFT's, to 45% of their starting temperature, and then to 300 K in a few ps. r²SCAN+rVV10 then relaxed each glass's atoms and volume at 0 K. Springs kept the hot anions from pairing. So fast a quench leaves more disorder than a real glass has, and the composition may really crystallise or unmix. VASP then calculated the cells in r²SCAN+rVV10 at one k-point, without spin. A cell counts as relaxed if no force is over 0.15 eV/Å. A learned potential proposes how the ions follow a strain or a field, and directions in which it slides are pinned. That can leave one cell's modulus a fifth too high. The moduli are Voigt's averages, an upper bound. Neighbours are counted within 1.32 times the cation's usual distance to its three nearest anions, and their means are over the cations. The mean bond length averages each kind of bond's median. The formation energy is from the elements' crystals and molecules, whose runs had their own cutoff and k-meshes, with no correction. The electrons' responses are plain r²SCAN's. The spectrum is of independent electrons on a finer mesh, with the empty bands raised by HSE06's shift. Tauc's line is fitted where α is 30,000 to 200,000 per cm, and no gap is given where it ends well below the cells' lowest transitions. The index is at 633 nm, from ε∞ in a finite field, with that spectrum's dispersion.", "check_against_measurements": {"summary": "Against measurements on dense films and bulk glasses of oxides and oxynitrides, this method's mean error, and its root-mean-square error in a change, were: density 1% low and 5% (45 cases); Young's modulus 18% low and 21% (29 cases); index 1% high and 3% (34 cases); dielectric constant κ 3% low and 37% (76 cases); Tauc gap 13% low and 23% (31 cases, and 1 with no value). Over amorphous materials of all sorts, they were 1% high and 2% for 50 bond lengths, and 1% high and 13% for 53 coordination numbers. No formation energy or thermal conductivity was compared.", "properties": {"density": {"bar": "met", "least_change_taken_as_resolved": "12%"}, "Young's modulus": {"bar": "missed, with an error in a change of 21% (23% among films), against a bar of 11% and 64% for predicting no change", "least_change_taken_as_resolved": "26%"}, "refractive index": {"bar": "missed, with an error in a change of 4.1% among films, against a bar of 3.5% and 19% for predicting no change", "least_change_taken_as_resolved": "7%"}, "dielectric constant κ": {"bar": "missed, with an error in a change of 37% (45% among films), against a bar of 15% and 90% for predicting no change", "least_change_taken_as_resolved": "57%"}, "Tauc gap": {"bar": "missed, with an error in a change of 23%, against a bar of 9% and 39% for predicting no change", "least_change_taken_as_resolved": "26%"}, "mean bond length": {"bar": "missed, with an error in a change of 2.7% among films, against a bar of 2% and 22% for predicting no change", "least_change_taken_as_resolved": "4%"}, "mean coordination number": {"bar": "missed, with an error in a change of 13% (15% among films), against a bar of 10% and 69% for predicting no change", "least_change_taken_as_resolved": "17%"}}}, "density_g_per_cm3": {"mean": 3.01, "standard_error": 0.059, "cells": 6}, "youngs_modulus_gpa": {"mean": 67.687, "standard_error": 4.63, "cells": 6}, "refractive_index": {"mean": 1.576, "standard_error": 0.011, "cells": 4}, "static_dielectric_constant": {"mean": 5.571, "standard_error": 0.222, "cells": 4}, "tauc_gap_ev": {"mean": 6.129, "standard_error": 0.123, "cells": 4}, "mean_coordination": {"mean": 4.243, "standard_error": 0.037, "cells": 6}, "mean_bond_length_angstrom": {"mean": 1.767, "standard_error": 0.012, "cells": 6}, "formation_energy_ev_per_atom": {"mean": -2.77, "standard_error": 0.012, "cells": 6}, "reuss_lower_bound_on_youngs_modulus_gpa": 59.627, "neighbours": {"B": {"O": {"number": 3.238, "median_distance_angstrom": 1.384}}, "Ge": {"O": {"number": 4.071, "median_distance_angstrom": 1.751}}, "O": {"B": {"number": 0.172, "median_distance_angstrom": 1.384}, "Ge": {"number": 0.432, "median_distance_angstrom": 1.751}, "Si": {"number": 1.215, "median_distance_angstrom": 1.623}, "Y": {"number": 0.432, "median_distance_angstrom": 2.339}}, "Si": {"O": {"number": 4.008, "median_distance_angstrom": 1.623}}, "Y": {"O": {"number": 6.333, "median_distance_angstrom": 2.339}}}, "spectrum": {"note": "Near and below the gap it includes the defect states that so fast a quench leaves.", "photon_energy_ev": [5.1, 5.6, 6.1, 6.6, 7.1, 7.6, 8.1, 8.6, 9.1], "epsilon_2": [0.001, 0.011, 0.037, 0.092, 0.226, 0.471, 0.795, 1.062, 1.331]}, "notes_on_the_results": {"remarks": ["HSE06's highest filled and lowest empty levels at Γ, which may be a defect's, lie 5.47, 4.81, 5.86, 4.61 eV apart in the cells. It puts the six levels on each side of the gap 1.26 eV further apart, on average, than r²SCAN does.", "Tauc's line is fitted to the cells' mean r²SCAN spectrum of independent electrons, raised by that much, where α is 30,000 to 200,000 cm⁻¹. α first reaches 10,000 cm⁻¹ at 6.45 eV and 100,000 cm⁻¹ at 7.65 eV.", "The cells' own indices are 1.596, 1.570, 1.589, 1.548, and those cells' mean density is 2.964 g/cm³."]}, "run_times": ["melt and quench on the learned potential PET-MAD-S 1.6 (with VASP's single points, to correct its pressure), 6 runs (101 atoms): 5,992 to 9,638 s each on 4 vCPUs (AMD EPYC).", "r²SCAN+rVV10 relaxation in VASP, 6 runs (101 atoms): 306 to 2,700 s each on 16 vCPUs (AMD EPYC).", "r²SCAN response to a field in VASP, 4 runs (101 atoms): 1,033 to 2,033 s each on 16 vCPUs (AMD EPYC, Intel Xeon).", "r²SCAN response to a field in VASP (again, by damped steps, as the Born charges had missed their sum rule), 3 runs (101 atoms): 2,103 to 2,533 s each on 16 vCPUs (AMD EPYC).", "r²SCAN+rVV10 force constants in VASP, 4 runs (101 atoms): 723 to 1,238 s each on 16 vCPUs (AMD EPYC).", "r²SCAN+rVV10 elastic constants in VASP, 6 runs (101 atoms): 1,068 to 3,556 s each on 16 vCPUs (AMD EPYC).", "HSE06 levels in VASP, 4 runs (101 atoms): 182 to 276 s each on 16 vCPUs (AMD EPYC).", "r²SCAN optical spectrum in VASP, 4 runs (101 atoms): 666 to 1,011 s each on 16 vCPUs (AMD EPYC, Intel Xeon)."]}